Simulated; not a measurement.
{"formula": "TaPd3Au2", "space_group": "Cmmm", "property": "relaxed structure and formation energy", "method": {"name": "r²SCAN", "program": "our DFT code", "known_error": "On alloys and other crystals with few anions or none in our tests, it missed measured formation enthalpies by 0.05 eV per atom and volumes by 1.5% on average. Its competing phases and elements may have used any of our builds. Put on one zero, their energies agreed within 0.13 meV per atom in nine of ten, but about one magnetic run in fifty ended in another state."}, "notes": ["A learned potential took the relaxation's first steps, and DFT finished it. No distortion of lower symmetry was looked for, except any that an order of spins or orbitals brings, so the crystal may be unstable against one.", "The values with spin–orbit coupling rest on a further run, with no atom moved. All the others leave it out. In our tests on six compounds, our DFT code and VASP differed by 0.01 eV per atom on average in the coupling's effect on the formation energy.", "The hull is built from a list of measured and predicted phases of these elements, in the same method. Most of those were relaxed by a learned potential and then loosely by DFT, which in a few left the potential's cell as it was.", "In our tests the cohesive energies of 22 transition metals missed by 0.4 eV per atom on average, and a compound carries its elements' errors in proportion.", "The states at the Fermi level are averaged over about 0.1 eV.", "A label such as Pd1 counts that element's sites, in the structure's order.", "The formation energy is relative to bcc Ta, fcc Pd (ferromagnetic in r²SCAN, unlike the real metal; the moments lower that metal by about 10 meV per Pd atom) and fcc Au.", "Our list of phases has no other structure of this formula, so none was compared."], "values": {"formation_energy_eV_per_atom": -0.298, "energy_above_hull_meV_per_atom": 36, "cohesive_energy_eV_per_atom": 4.81, "band_gap_eV": 0.0, "states_at_fermi_level_per_eV_per_atom": 0.34, "unenhanced_sommerfeld_coefficient_mJ_per_K2_per_mol_of_atoms": 0.79, "density_g_per_cm3": 15.5, "volume_Å3_per_atom": 15.97, "magnetic_order": "none", "formation_energy_with_spin_orbit_eV_per_atom": -0.314, "band_gap_with_spin_orbit_eV": 0.0, "states_at_fermi_level_with_spin_orbit_per_eV_per_atom": 0.34, "dimensions_of_bonding": 3, "is_polar": false, "nearest_neighbours_Å": {"Ta–Pd": 2.74, "Pd–Au": 2.77}, "neighbours": {"Ta": "8 Pd (4 at 2.74 and 4 at 2.81 Å) and 4 Au at 2.82 Å [cuboctahedron]", "Pd1": "4 Au at 2.77 Å, 4 Pd at 2.79 Å and 4 Ta at 2.81 Å [cuboctahedron]", "Pd2": "2 Ta at 2.74 Å, 4 Pd (2 at 2.79 and 2 at 3.01 Å) and 6 Au (4 at 2.81 and 2 at 2.93 Å) [cuboctahedron]", "Au": "8 Pd (2 at 2.77, 4 at 2.81 and 2 at 2.93 Å), 2 Ta at 2.82 Å and 2 Au at 2.94 Å [cuboctahedron]"}, "shortest_distances_of_other_pairs_Å": {"Ta–Ta": 3.9}, "lowest_mixture_of_other_formulas": [{"formula": "TaPd2Au2", "space_group": "C2/m", "share_of_atoms": 0.556, "formation_energy_eV_per_atom": -0.331, "structure_is_from": "Alexandria"}, {"formula": "TaPd5Au2", "space_group": "I4/mmm", "share_of_atoms": 0.444, "formation_energy_eV_per_atom": -0.337, "structure_is_from": "Alexandria"}], "energy_above_that_mixture_meV_per_atom": 36}, "structure": {"cell": {"a": 4.04, "b": 12.167, "c": 3.898}, "sites": [["Ta", "2a", 0, 0, 0], ["Pd", "2c", 0.5, 0, 0.5], ["Pd", "4j", 0, 0.1583, 0.5], ["Au", "4i", 0, 0.3379, 0]], "relaxed_in": "r²SCAN", "before_relaxation": {"source": "a calculated one from the Alexandria database", "space_group": "Cmmm", "cell": {"a": 4.064, "b": 12.3, "c": 3.937}, "sites": [["Ta", "2a", 0, 0, 0], ["Pd", "2c", 0.5, 0, 0.5], ["Pd", "4j", 0, 0.1584, 0.5], ["Au", "4i", 0, 0.3377, 0]]}}, "notes_on_the_results": {"notes": ["No lower state came from starting with parallel or opposed spins."]}, "run_times": {"relaxation_and_ground_state": ["The learned potential PET-MAD, first guess at the structure, which DFT may not use (6 atoms): 14 s on 4 vCPUs (AMD EPYC).", "Our DFT code, r²SCAN single point, 10 runs: from 9 s (6 atoms, 336 k-points, light settings) to 30 s (12 atoms, 162 k-points, spin-polarised, light settings) on 4 vCPUs (AMD EPYC), summing to 2.6 min.", "Our DFT code, r²SCAN single point, 2 runs (12 atoms, spin-polarised, light settings): 11 s (168 k-points) and 12 s (192 k-points) on 16 vCPUs (AMD EPYC).", "Our DFT code, r²SCAN relaxation (6 atoms, 378 k-points, 5 steps): 15 s on 4 vCPUs (AMD EPYC).", "Our DFT code, r²SCAN single point with band energies (6 atoms, 480 k-points, bands at 358 k-points): 9 s on 16 vCPUs (AMD EPYC).", "Our DFT code, r²SCAN single point with density of states (6 atoms, 192 k-points, 1,536-point k-mesh for the density of states): 12 s on 4 vCPUs (AMD EPYC).", "Our DFT code, r²SCAN+SOC single point with density of states (6 atoms, 192 k-points, 1,536-point k-mesh for the density of states): 16 s on 16 vCPUs (AMD EPYC).", "Together these used 26 vCPU-minutes."]}}